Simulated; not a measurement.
{"material": "amorphous Hf₀.₇Sc₀.₃O₁.₈₅ on GaN", "family": "amorphous insulators on GaN and silicon carbide", "design": {"channel": "GaN", "host": "Hf", "guest": "Sc", "share": 0.3, "nitrogen": 0}, "what": "one periodic stack of amorphous Hf₀.₇Sc₀.₃O₁.₈₅ and GaN(0001), with two interfaces", "formula": "Ga120Hf28Sc12H18N120O83", "method": "Quenched from the melt with the learned potential PET-MAD, and partly relaxed in r²SCAN with the channel's inner planes held. The barriers use this stack's line-up, HSE06 edges for the channel, and dielectric-dependent PBE0 edges for the vibrating glass. The channel is two mirrored halves, whose backs are capped with hydrogen and face each other across a gap.", "check_against_measurements": {"summary": "Barriers for holes were compared with 18 photoemission values from three groups, mostly of simple oxides on GaN. A change of insulator within one group's values was 0.63 eV off, against 1.03 eV for predicting no change, but among the metal oxides alone it was hardly better than predicting no change. Barriers for electrons failed the same check (1.6 eV off, no better than no change), and oxynitrides, the interface's own dipole and the other properties are unchecked.", "properties": {"barrier for holes": {"bar": "missed, with an error in a change of 0.63 eV, where 0.5 was allowed and predicting no change gives 1.03", "least_change_taken_as_resolved": "0.65 eV"}}, "failed": {"barrier for electrons": "an error in a change of 1.63 eV, against a bar of 0.50 and 1.60 for predicting no change"}}, "known_limit": "Against 12 measured cases on GaN and SiC, ten of this method's conduction edges were within about 0.8 eV, as often high as low. MgO's was about 3 eV too low, and that of an oxide of Al and Ti 1.5 eV too high. So a change in the barrier for electrons between insulators was no better than predicting none.", "caveats": ["By our own rule, a cell is partly crystallised if its cations' strongest Bragg peak is over half a perfect crystal's. Glassy ones have 0.15 to 0.4 of it, and some lie between.", "The hybrid's gaps of these glasses can miss those of real films by about 2 eV either way. Silica's is 9.9 eV against a measured 8.9 (Afanas'ev and Stesmans, 2000), and MgO's barriers on GaN are 2.3 eV for holes and 0.1 for electrons, against a measured 1.2 and 2.8 (Supardan and colleagues, 2019)."], "against_photoemission": "This very pair wasn't compared. In the check's HfO₂ on GaN, the barrier for holes is 0.31 eV above the median of 2 series of measurements (whose values span 1.3 eV). This design may miss by another amount.", "quench_ps": 13.8, "partly_crystallised": false, "strongest_bragg_peak_of_the_cations": 0.29, "barriers_ev": {"electrons": 2.137, "holes": 0.914}, "r2scan_gap_at_one_k_point_ev": 2.316, "largest_force_left_ev_angstrom": 0.038, "structure_from_learned_potential": {"lattice_angstrom": [[9.567, 5.524, 0.0], [-9.567, 5.524, 0.0], [0.0, 0.0, 46.311]], "sites_fractional": [["Ga", 0.9954, 0.4991, 0.6016], ["Ga", 0.1634, 0.834, 0.6066], ["Ga", 0.9948, 0.998, 0.6064], ["Ga", 0.1623, 0.327, 0.6038], ["Ga", 0.3308, 0.6663, 0.604], ["Ga", 0.3277, 0.1636, 0.6054], ["Ga", 0.4971, 0.4979, 0.606], ["Ga", 0.6618, 0.8321, 0.6057], ["Ga", 0.4952, 0.9971, 0.6074], ["Ga", 0.6627, 0.3314, 0.6052], ["Ga", 0.8298, 0.6642, 0.6058], ["Ga", 0.8281, 0.1631, 0.6057], ["N", 0.1649, 0.6687, 0.5914], ["N", 0.3313, 0.9993, 0.5923], ["N", 0.1617, 0.1612, 0.5915], ["N", 0.3299, 0.4974, 0.5919], ["N", 0.4973, 0.8331, 0.5919], ["N", 0.4947, 0.3301, 0.5919], ["N", 0.6637, 0.6662, 0.5923], ["N", 0.8291, 0.9959, 0.5917], ["N", 0.6608, 0.1633, 0.5925], ["N", 0.8277, 0.4985, 0.5908], ["N", 0.9956, 0.832, 0.5923], ["N", 0.9957, 0.3295, 0.5912], ["Ga", 0.167, 0.6681, 0.5493], ["Ga", 0.3335, 0.9999, 0.5501], ["Ga", 0.166, 0.1652, 0.5494], ["Ga", 0.3334, 0.4997, 0.5496], ["Ga", 0.5004, 0.834, 0.5497], ["Ga", 0.4992, 0.3329, 0.5498], ["Ga", 0.6665, 0.6668, 0.55], ["Ga", 0.8331, 0.9992, 0.5498], ["Ga", 0.6656, 0.1659, 0.5501], ["Ga", 0.8318, 0.5, 0.549], ["Ga", 0.9995, 0.8332, 0.5501], ["Ga", 0.9991, 0.3319, 0.5492], ["N", 0.0, 0.5, 0.5359], ["N", 0.1667, 0.8333, 0.5359], ["N", 0.0, 0.0, 0.5359], ["N", 0.1667, 0.3333, 0.5359], ["N", 0.3333, 0.6667, 0.5359], ["N", 0.3333, 0.1667, 0.5359], ["N", 0.5, 0.5, 0.5359], ["N", 0.6667, 0.8333, 0.5359], ["N", 0.5, 0.0, 0.5359], ["N", 0.6667, 0.3333, 0.5359], ["N", 0.8333, 0.6667, 0.5359], ["N", 0.8333, 0.1667, 0.5359], ["Ga", 0.0, 0.5, 0.4937], ["Ga", 0.1667, 0.8333, 0.4937], ["Ga", 0.0, 0.0, 0.4937], ["Ga", 0.1667, 0.3333, 0.4937], ["Ga", 0.3333, 0.6667, 0.4937], ["Ga", 0.3333, 0.1667, 0.4937], ["Ga", 0.5, 0.5, 0.4937], ["Ga", 0.6667, 0.8333, 0.4937], ["Ga", 0.5, 0.0, 0.4937], ["Ga", 0.6667, 0.3333, 0.4937], ["Ga", 0.8333, 0.6667, 0.4937], ["Ga", 0.8333, 0.1667, 0.4937], ["N", 0.1667, 0.6667, 0.4799], ["N", 0.3333, 1.0, 0.4799], ["N", 0.1667, 0.1667, 0.4799], ["N", 0.3333, 0.5, 0.4799], ["N", 0.5, 0.8333, 0.4799], ["N", 0.5, 0.3333, 0.4799], ["N", 0.6667, 0.6667, 0.4799], ["N", 0.8333, 1.0, 0.4799], ["N", 0.6667, 0.1667, 0.4799], ["N", 0.8333, 0.5, 0.4799], ["N", 0.0, 0.8333, 0.4799], ["N", 1.0, 0.3333, 0.4799], ["Ga", 0.1667, 0.6667, 0.4376], ["Ga", 0.3333, 1.0, 0.4376], ["Ga", 0.1667, 0.1667, 0.4376], ["Ga", 0.3333, 0.5, 0.4376], ["Ga", 0.5, 0.8333, 0.4376], ["Ga", 0.5, 0.3333, 0.4376], ["Ga", 0.6667, 0.6667, 0.4376], ["Ga", 0.8333, 1.0, 0.4376], ["Ga", 0.6667, 0.1667, 0.4376], ["Ga", 0.8333, 0.5, 0.4376], ["Ga", 0.0, 0.8333, 0.4376], ["Ga", 1.0, 0.3333, 0.4376], ["N", 0.0, 0.5, 0.4238], ["N", 0.1667, 0.8333, 0.4238], ["N", 0.0, 0.0, 0.4238], ["N", 0.1667, 0.3333, 0.4238], ["N", 0.3333, 0.6667, 0.4238], ["N", 0.3333, 0.1667, 0.4238], ["N", 0.5, 0.5, 0.4238], ["N", 0.6667, 0.8333, 0.4238], ["N", 0.5, 0.0, 0.4238], ["N", 0.6667, 0.3333, 0.4238], ["N", 0.8333, 0.6667, 0.4238], ["N", 0.8333, 0.1667, 0.4238], ["Ga", 0.0, 0.5, 0.3815], ["Ga", 0.1667, 0.8333, 0.3815], ["Ga", 0.0, 0.0, 0.3815], ["Ga", 0.1667, 0.3333, 0.3815], ["Ga", 0.3333, 0.6667, 0.3815], ["Ga", 0.3333, 0.1667, 0.3815], ["Ga", 0.5, 0.5, 0.3815], ["Ga", 0.6667, 0.8333, 0.3815], ["Ga", 0.5, 0.0, 0.3815], ["Ga", 0.6667, 0.3333, 0.3815], ["Ga", 0.8333, 0.6667, 0.3815], ["Ga", 0.8333, 0.1667, 0.3815], ["N", 0.1667, 0.6667, 0.3677], ["N", 0.3333, 1.0, 0.3677], ["N", 0.1667, 0.1667, 0.3677], ["N", 0.3333, 0.5, 0.3677], ["N", 0.5, 0.8333, 0.3677], ["N", 0.5, 0.3333, 0.3677], ["N", 0.6667, 0.6667, 0.3677], ["N", 0.8333, 1.0, 0.3677], ["N", 0.6667, 0.1667, 0.3677], ["N", 0.8333, 0.5, 0.3677], ["N", 0.0, 0.8333, 0.3677], ["N", 1.0, 0.3333, 0.3677], ["H", 0.3333, 1.0, 0.3457], ["H", 0.1667, 0.1667, 0.3457], ["H", 0.3333, 0.5, 0.3457], ["H", 0.5, 0.8333, 0.3457], ["H", 0.6667, 0.6667, 0.3457], ["H", 0.6667, 0.1667, 0.3457], ["H", 0.8333, 0.5, 0.3457], ["H", 0.0, 0.8333, 0.3457], ["H", 1.0, 0.3333, 0.3457], ["Ga", 0.0089, 0.5057, 0.9991], ["Ga", 0.1738, 0.8372, 0.0003], ["Ga", 0.0057, 0.0045, 0.9996], ["Ga", 0.1696, 0.3378, 0.001], ["Ga", 0.3368, 0.67, 0.0007], ["Ga", 0.3403, 0.1704, 0.0011], ["Ga", 0.509, 0.5051, 0.0016], ["Ga", 0.6755, 0.8374, 0.0005], ["Ga", 0.5058, 0.0059, 0.9995], ["Ga", 0.6722, 0.3375, 0.0001], ["Ga", 0.8393, 0.6717, 0.0003], ["Ga", 0.8402, 0.1713, 0.0005], ["N", 0.1729, 0.6723, 0.0146], ["N", 0.3412, 0.0051, 0.0143], ["N", 0.1718, 0.1704, 0.0136], ["N", 0.3387, 0.5033, 0.0138], ["N", 0.5065, 0.8386, 0.013], ["N", 0.5057, 0.3362, 0.0147], ["N", 0.6728, 0.6713, 0.0147], ["N", 0.84, 0.0036, 0.0141], ["N", 0.6723, 0.1706, 0.0134], ["N", 0.8399, 0.504, 0.013], ["N", 0.0055, 0.8381, 0.0136], ["N", 0.0053, 0.3386, 0.0146], ["Ga", 0.1672, 0.6673, 0.0562], ["Ga", 0.3346, 0.0005, 0.0562], ["Ga", 0.1671, 0.1668, 0.056], ["Ga", 0.3339, 0.5004, 0.0561], ["Ga", 0.5009, 0.8344, 0.0557], ["Ga", 0.5009, 0.3335, 0.0564], ["Ga", 0.6677, 0.6675, 0.0565], ["Ga", 0.8344, 0.0005, 0.0561], ["Ga", 0.6674, 0.1671, 0.0558], ["Ga", 0.8347, 0.5006, 0.0556], ["Ga", 0.0009, 0.8342, 0.0558], ["Ga", 0.0006, 0.3344, 0.0562], ["N", 0.0, 0.5, 0.0699], ["N", 0.1667, 0.8333, 0.0699], ["N", 0.0, 0.0, 0.0699], ["N", 0.1667, 0.3333, 0.0699], ["N", 0.3333, 0.6667, 0.0699], ["N", 0.3333, 0.1667, 0.0699], ["N", 0.5, 0.5, 0.0699], ["N", 0.6667, 0.8333, 0.0699], ["N", 0.5, 0.0, 0.0699], ["N", 0.6667, 0.3333, 0.0699], ["N", 0.8333, 0.6667, 0.0699], ["N", 0.8333, 0.1667, 0.0699], ["Ga", 0.0, 0.5, 0.1122], ["Ga", 0.1667, 0.8333, 0.1122], ["Ga", 0.0, 0.0, 0.1122], ["Ga", 0.1667, 0.3333, 0.1122], ["Ga", 0.3333, 0.6667, 0.1122], ["Ga", 0.3333, 0.1667, 0.1122], ["Ga", 0.5, 0.5, 0.1122], ["Ga", 0.6667, 0.8333, 0.1122], ["Ga", 0.5, 0.0, 0.1122], ["Ga", 0.6667, 0.3333, 0.1122], ["Ga", 0.8333, 0.6667, 0.1122], ["Ga", 0.8333, 0.1667, 0.1122], ["N", 0.1667, 0.6667, 0.126], ["N", 0.3333, 1.0, 0.126], ["N", 0.1667, 0.1667, 0.126], ["N", 0.3333, 0.5, 0.126], ["N", 0.5, 0.8333, 0.126], ["N", 0.5, 0.3333, 0.126], ["N", 0.6667, 0.6667, 0.126], ["N", 0.8333, 1.0, 0.126], ["N", 0.6667, 0.1667, 0.126], ["N", 0.8333, 0.5, 0.126], ["N", 0.0, 0.8333, 0.126], ["N", 1.0, 0.3333, 0.126], ["Ga", 0.1667, 0.6667, 0.1682], ["Ga", 0.3333, 1.0, 0.1682], ["Ga", 0.1667, 0.1667, 0.1682], ["Ga", 0.3333, 0.5, 0.1682], ["Ga", 0.5, 0.8333, 0.1682], ["Ga", 0.5, 0.3333, 0.1682], ["Ga", 0.6667, 0.6667, 0.1682], ["Ga", 0.8333, 1.0, 0.1682], ["Ga", 0.6667, 0.1667, 0.1682], ["Ga", 0.8333, 0.5, 0.1682], ["Ga", 0.0, 0.8333, 0.1682], ["Ga", 1.0, 0.3333, 0.1682], ["N", 0.0, 0.5, 0.1821], ["N", 0.1667, 0.8333, 0.1821], ["N", 0.0, 0.0, 0.1821], ["N", 0.1667, 0.3333, 0.1821], ["N", 0.3333, 0.6667, 0.1821], ["N", 0.3333, 0.1667, 0.1821], ["N", 0.5, 0.5, 0.1821], ["N", 0.6667, 0.8333, 0.1821], ["N", 0.5, 0.0, 0.1821], ["N", 0.6667, 0.3333, 0.1821], ["N", 0.8333, 0.6667, 0.1821], ["N", 0.8333, 0.1667, 0.1821], ["Ga", 0.0, 0.5, 0.2243], ["Ga", 0.1667, 0.8333, 0.2243], ["Ga", 0.0, 0.0, 0.2243], ["Ga", 0.1667, 0.3333, 0.2243], ["Ga", 0.3333, 0.6667, 0.2243], ["Ga", 0.3333, 0.1667, 0.2243], ["Ga", 0.5, 0.5, 0.2243], ["Ga", 0.6667, 0.8333, 0.2243], ["Ga", 0.5, 0.0, 0.2243], ["Ga", 0.6667, 0.3333, 0.2243], ["Ga", 0.8333, 0.6667, 0.2243], ["Ga", 0.8333, 0.1667, 0.2243], ["N", 0.1667, 0.6667, 0.2381], ["N", 0.3333, 1.0, 0.2381], ["N", 0.1667, 0.1667, 0.2381], ["N", 0.3333, 0.5, 0.2381], ["N", 0.5, 0.8333, 0.2381], ["N", 0.5, 0.3333, 0.2381], ["N", 0.6667, 0.6667, 0.2381], ["N", 0.8333, 1.0, 0.2381], ["N", 0.6667, 0.1667, 0.2381], ["N", 0.8333, 0.5, 0.2381], ["N", 0.0, 0.8333, 0.2381], ["N", 1.0, 0.3333, 0.2381], ["H", 0.3333, 1.0, 0.2602], ["H", 0.1667, 0.1667, 0.2602], ["H", 0.3333, 0.5, 0.2602], ["H", 0.5, 0.8333, 0.2602], ["H", 0.6667, 0.6667, 0.2602], ["H", 0.6667, 0.1667, 0.2602], ["H", 0.8333, 0.5, 0.2602], ["H", 0.0, 0.8333, 0.2602], ["H", 1.0, 0.3333, 0.2602], ["O", 0.8317, 0.6577, 0.6463], ["O", 0.1574, 0.4863, 0.701], ["O", 0.919, 0.7262, 0.8555], ["O", 0.8195, 0.8259, 0.6877], ["O", 0.8707, 0.1782, 0.9621], ["O", 0.7169, 0.8552, 0.756], ["Hf", 0.8179, 0.003, 0.6718], ["O", 0.6637, 0.3375, 0.9598], ["O", 0.8307, 0.7433, 0.8044], ["O", 0.5105, 0.3485, 0.9144], ["Hf", 0.3066, 0.1857, 0.8758], ["O", 0.5233, 0.4917, 0.9622], ["Hf", 0.365, 0.746, 0.7851], ["O", 0.7328, 0.3969, 0.8588], ["O", 0.0907, 0.8662, 0.8069], ["Hf", 0.6561, 0.475, 0.7349], ["Hf", 0.4637, 0.8029, 0.6731], ["O", 0.4587, 0.9595, 0.647], ["Hf", 0.1887, 0.5449, 0.9327], ["Hf", 0.7318, 0.0007, 0.8775], ["Hf", 0.707, 0.5155, 0.9341], ["O", 0.3203, 0.3373, 0.6952], ["O", 0.5961, 0.4854, 0.8042], ["O", 0.3211, 0.655, 0.6445], ["O", 0.6779, 0.2125, 0.9055], ["O", 0.994, 0.4958, 0.6415], ["O", 0.1553, 0.3176, 0.6442], ["O", 0.9961, 0.6516, 0.6918], ["O", 0.9714, 0.4756, 0.745], ["Hf", 0.4187, 0.4904, 0.8259], ["O", 0.1929, 0.1867, 0.9139], ["O", 0.0177, 0.8515, 0.9124], ["O", 0.3185, 0.1661, 0.6465], ["O", 0.3498, 0.0656, 0.908], ["O", 0.0208, 0.522, 0.8621], ["O", 0.3307, 0.3127, 0.8], ["Sc", 0.5083, 0.6077, 0.8874], ["O", 0.655, 0.2237, 0.8072], ["Hf", 0.7542, 0.5647, 0.8367], ["Hf", 0.0619, 0.4941, 0.8214], ["O", 0.0167, 0.0141, 0.9582], ["O", 0.4651, 0.1658, 0.6921], ["O", 0.3474, 0.1763, 0.9604], ["Hf", 0.8424, 0.4776, 0.6691], ["O", 0.641, 0.8221, 0.6471], ["Sc", 0.1521, 0.484, 0.6588], ["O", 0.8678, 0.5303, 0.9104], ["O", 0.6832, 0.8421, 0.9603], ["O", 0.3565, 0.0651, 0.7893], ["Hf", 0.3755, 0.7984, 0.8691], ["Hf", 0.8031, 0.3257, 0.7787], ["O", 0.8562, 0.0173, 0.9116], ["Hf", 0.8703, 0.3714, 0.8887], ["Sc", 0.8364, 0.8356, 0.933], ["Hf", 0.659, 0.9768, 0.7415], ["O", 0.6286, 0.3151, 0.7573], ["O", 0.3714, 0.8446, 0.8225], ["Hf", 0.0013, 0.1853, 0.9345], ["O", 0.1468, 0.6549, 0.794], ["Hf", 0.9615, 0.9269, 0.8295], ["O", 0.805, 0.6328, 0.754], ["O", 0.4742, 0.6464, 0.694], ["Hf", 0.5298, 0.1746, 0.9329], ["Sc", 0.9904, 0.8224, 0.6721], ["O", 0.7986, 0.9187, 0.8505], ["Hf", 0.2794, 0.9678, 0.8254], ["Sc", 0.4835, 0.2574, 0.794], ["Sc", 0.6287, 0.1898, 0.8494], ["Sc", 0.5197, 0.8376, 0.9429], ["Hf", 0.3333, 0.4909, 0.7246], ["O", 0.1551, 0.336, 0.7463], ["O", 0.0245, 0.3558, 0.9119], ["O", 0.1582, 0.8588, 0.6455], ["O", 0.8698, 0.3465, 0.6923], ["O", 0.3113, 0.8188, 0.6955], ["O", 0.352, 0.6769, 0.9606], ["O", 0.5509, 0.9885, 0.8631], ["O", 0.8204, 0.1982, 0.8624], ["O", 0.2314, 0.6951, 0.9047], ["O", 0.4301, 0.1598, 0.8454], ["Hf", 0.3234, 0.994, 0.6742], ["O", 0.6052, 0.5942, 0.8525], ["O", 0.6683, 0.3452, 0.645], ["O", 0.6872, 0.6622, 0.9121], ["O", 0.9841, 0.1576, 0.6957], ["O", 0.052, 0.5258, 0.9612], ["O", 0.8271, 0.6766, 0.9605], ["O", 0.8076, 0.1816, 0.7483], ["O", 0.2962, 0.6388, 0.7449], ["O", 0.5142, 0.4973, 0.6452], ["O", 0.481, 0.6616, 0.796], ["O", 0.3617, 0.374, 0.8633], ["Sc", 0.1329, 0.2701, 0.7906], ["O", 0.393, 0.6389, 0.8563], ["Hf", 0.9862, 0.7037, 0.7811], ["O", 0.4884, 0.9135, 0.7624], ["Hf", 0.1773, 0.9929, 0.9355], ["O", 0.8077, 0.1258, 0.6438], ["O", 0.5111, 0.5191, 0.745], ["O", 0.9897, 0.0068, 0.6473], ["O", 0.1796, 0.3388, 0.96], ["O", 0.879, 0.5115, 0.8036], ["Hf", 0.1601, 0.1764, 0.6747], ["Hf", 0.3581, 0.3581, 0.9388], ["Hf", 0.138, 0.6616, 0.7226], ["O", 0.1538, 0.0458, 0.8514], ["O", 0.2179, 0.84, 0.8632], ["O", 0.5182, 0.0129, 0.9579], ["O", 0.5453, 0.8183, 0.9003], ["O", 0.6411, 0.9531, 0.6978], ["O", 0.1931, 0.8684, 0.9619], ["Hf", 0.9788, 0.3159, 0.7231], ["O", 0.1548, 0.0027, 0.6911], ["O", 0.9606, 0.3178, 0.7985], ["Sc", 0.6637, 0.6845, 0.7785], ["O", 0.3479, 0.5066, 0.9164], ["Sc", 0.652, 0.6573, 0.6703], ["Sc", 0.4967, 0.3251, 0.6684], ["Sc", 0.0425, 0.715, 0.8854], ["O", 0.0098, 0.0791, 0.8027], ["O", 0.1096, 0.7827, 0.7473], ["O", 0.2159, 0.4541, 0.8166], ["O", 0.6729, 0.4902, 0.6919]]}, "structure_after_r2scan": {"lattice_angstrom": [[9.567, 5.524, 0.0], [-9.567, 5.524, 0.0], [0.0, 0.0, 46.311]], "sites_fractional": [["Ga", 0.994, 0.4968, 0.6021], ["Ga", 0.162, 0.8321, 0.6068], ["Ga", 0.9935, 0.996, 0.6066], ["Ga", 0.1613, 0.3251, 0.604], ["Ga", 0.3298, 0.6645, 0.6043], ["Ga", 0.3268, 0.1618, 0.6056], ["Ga", 0.4962, 0.4961, 0.6061], ["Ga", 0.6606, 0.8301, 0.606], ["Ga", 0.4939, 0.995, 0.6076], ["Ga", 0.6614, 0.3294, 0.6054], ["Ga", 0.8287, 0.6623, 0.6061], ["Ga", 0.8269, 0.1609, 0.606], ["N", 0.1635, 0.6665, 0.5916], ["N", 0.3302, 0.9975, 0.5924], ["N", 0.1606, 0.1595, 0.5916], ["N", 0.3289, 0.4957, 0.5919], ["N", 0.4963, 0.8314, 0.592], ["N", 0.4938, 0.3284, 0.5919], ["N", 0.6629, 0.6646, 0.5924], ["N", 0.8281, 0.994, 0.5918], ["N", 0.6597, 0.1614, 0.5926], ["N", 0.8269, 0.4967, 0.591], ["N", 0.9945, 0.8303, 0.5924], ["N", 0.9949, 0.3278, 0.5913], ["Ga", 0.1668, 0.6678, 0.5495], ["Ga", 0.3334, 0.9998, 0.5503], ["Ga", 0.1659, 0.1651, 0.5496], ["Ga", 0.3333, 0.4995, 0.5497], ["Ga", 0.5002, 0.834, 0.5499], ["Ga", 0.4991, 0.3326, 0.5499], ["Ga", 0.6666, 0.6668, 0.5502], ["Ga", 0.8329, 0.999, 0.55], ["Ga", 0.6654, 0.1656, 0.5503], ["Ga", 0.8318, 0.4999, 0.5493], ["Ga", 0.9993, 0.8332, 0.5503], ["Ga", 0.999, 0.3318, 0.5494], ["N", 0.0, 0.5, 0.5359], ["N", 0.1667, 0.8333, 0.5359], ["N", 0.0, 0.0, 0.5359], ["N", 0.1667, 0.3333, 0.5359], ["N", 0.3333, 0.6667, 0.5359], ["N", 0.3333, 0.1667, 0.5359], ["N", 0.5, 0.5, 0.5359], ["N", 0.6667, 0.8333, 0.5359], ["N", 0.5, 0.0, 0.5359], ["N", 0.6667, 0.3333, 0.5359], ["N", 0.8333, 0.6667, 0.5359], ["N", 0.8333, 0.1667, 0.5359], ["Ga", 0.0, 0.5, 0.4937], ["Ga", 0.1667, 0.8333, 0.4937], ["Ga", 0.0, 0.0, 0.4937], ["Ga", 0.1667, 0.3333, 0.4937], ["Ga", 0.3333, 0.6667, 0.4937], ["Ga", 0.3333, 0.1667, 0.4937], ["Ga", 0.5, 0.5, 0.4937], ["Ga", 0.6667, 0.8333, 0.4937], ["Ga", 0.5, 0.0, 0.4937], ["Ga", 0.6667, 0.3333, 0.4937], ["Ga", 0.8333, 0.6667, 0.4937], ["Ga", 0.8333, 0.1667, 0.4937], ["N", 0.1667, 0.6667, 0.4799], ["N", 0.3333, 1.0, 0.4799], ["N", 0.1667, 0.1667, 0.4799], ["N", 0.3333, 0.5, 0.4799], ["N", 0.5, 0.8333, 0.4799], ["N", 0.5, 0.3333, 0.4799], ["N", 0.6667, 0.6667, 0.4799], ["N", 0.8333, 1.0, 0.4799], ["N", 0.6667, 0.1667, 0.4799], ["N", 0.8333, 0.5, 0.4799], ["N", 0.0, 0.8333, 0.4799], ["N", 1.0, 0.3333, 0.4799], ["Ga", 0.1667, 0.6667, 0.4376], ["Ga", 0.3333, 1.0, 0.4376], ["Ga", 0.1667, 0.1667, 0.4376], ["Ga", 0.3333, 0.5, 0.4376], ["Ga", 0.5, 0.8333, 0.4376], ["Ga", 0.5, 0.3333, 0.4376], ["Ga", 0.6667, 0.6667, 0.4376], ["Ga", 0.8333, 1.0, 0.4376], ["Ga", 0.6667, 0.1667, 0.4376], ["Ga", 0.8333, 0.5, 0.4376], ["Ga", 0.0, 0.8333, 0.4376], ["Ga", 1.0, 0.3333, 0.4376], ["N", 0.0, 0.5, 0.4238], ["N", 0.1667, 0.8333, 0.4238], ["N", 0.0, 0.0, 0.4238], ["N", 0.1667, 0.3333, 0.4238], ["N", 0.3333, 0.6667, 0.4238], ["N", 0.3333, 0.1667, 0.4238], ["N", 0.5, 0.5, 0.4238], ["N", 0.6667, 0.8333, 0.4238], ["N", 0.5, 0.0, 0.4238], ["N", 0.6667, 0.3333, 0.4238], ["N", 0.8333, 0.6667, 0.4238], ["N", 0.8333, 0.1667, 0.4238], ["Ga", 0.0, 0.5, 0.3815], ["Ga", 0.1667, 0.8333, 0.3815], ["Ga", 0.0, 0.0, 0.3815], ["Ga", 0.1667, 0.3333, 0.3815], ["Ga", 0.3333, 0.6667, 0.3815], ["Ga", 0.3333, 0.1667, 0.3815], ["Ga", 0.5, 0.5, 0.3815], ["Ga", 0.6667, 0.8333, 0.3815], ["Ga", 0.5, 0.0, 0.3815], ["Ga", 0.6667, 0.3333, 0.3815], ["Ga", 0.8333, 0.6667, 0.3815], ["Ga", 0.8333, 0.1667, 0.3815], ["N", 0.1667, 0.6667, 0.3677], ["N", 0.3333, 1.0, 0.3677], ["N", 0.1667, 0.1667, 0.3677], ["N", 0.3333, 0.5, 0.3677], ["N", 0.5, 0.8333, 0.3677], ["N", 0.5, 0.3333, 0.3677], ["N", 0.6667, 0.6667, 0.3677], ["N", 0.8333, 1.0, 0.3677], ["N", 0.6667, 0.1667, 0.3677], ["N", 0.8333, 0.5, 0.3677], ["N", 0.0, 0.8333, 0.3677], ["N", 1.0, 0.3333, 0.3677], ["H", 0.3333, 1.0, 0.3457], ["H", 0.1667, 0.1667, 0.3457], ["H", 0.3333, 0.5, 0.3457], ["H", 0.5, 0.8333, 0.3457], ["H", 0.6667, 0.6667, 0.3457], ["H", 0.6667, 0.1667, 0.3457], ["H", 0.8333, 0.5, 0.3457], ["H", 0.0, 0.8333, 0.3457], ["H", 1.0, 0.3333, 0.3457], ["Ga", 0.0077, 0.5056, 0.999], ["Ga", 0.1725, 0.8372, 0.0003], ["Ga", 0.0043, 0.004, 0.9996], ["Ga", 0.1685, 0.3373, 0.001], ["Ga", 0.3355, 0.6695, 0.0008], ["Ga", 0.339, 0.1703, 0.001], ["Ga", 0.5072, 0.5045, 0.0015], ["Ga", 0.6739, 0.8371, 0.0004], ["Ga", 0.5046, 0.0058, 0.9994], ["Ga", 0.6708, 0.3373, 0.0], ["Ga", 0.8379, 0.6713, 0.0002], ["Ga", 0.8394, 0.1712, 0.0004], ["N", 0.172, 0.6723, 0.0146], ["N", 0.3402, 0.0051, 0.0143], ["N", 0.1706, 0.17, 0.0136], ["N", 0.3376, 0.5031, 0.0139], ["N", 0.5054, 0.8387, 0.013], ["N", 0.5048, 0.3359, 0.0148], ["N", 0.6717, 0.671, 0.0146], ["N", 0.839, 0.0033, 0.0141], ["N", 0.6714, 0.1705, 0.0133], ["N", 0.8387, 0.5038, 0.013], ["N", 0.0042, 0.8377, 0.0136], ["N", 0.0045, 0.3385, 0.0145], ["Ga", 0.167, 0.6673, 0.0561], ["Ga", 0.3344, 0.0005, 0.0561], ["Ga", 0.1669, 0.1669, 0.0559], ["Ga", 0.3337, 0.5003, 0.0561], ["Ga", 0.5008, 0.8344, 0.0556], ["Ga", 0.5007, 0.3334, 0.0564], ["Ga", 0.6675, 0.6674, 0.0563], ["Ga", 0.8343, 0.0004, 0.056], ["Ga", 0.6671, 0.1671, 0.0557], ["Ga", 0.8344, 0.5005, 0.0555], ["Ga", 0.0005, 0.834, 0.0558], ["Ga", 0.0006, 0.3344, 0.0561], ["N", 0.0, 0.5, 0.0699], ["N", 0.1667, 0.8333, 0.0699], ["N", 0.0, 0.0, 0.0699], ["N", 0.1667, 0.3333, 0.0699], ["N", 0.3333, 0.6667, 0.0699], ["N", 0.3333, 0.1667, 0.0699], ["N", 0.5, 0.5, 0.0699], ["N", 0.6667, 0.8333, 0.0699], ["N", 0.5, 0.0, 0.0699], ["N", 0.6667, 0.3333, 0.0699], ["N", 0.8333, 0.6667, 0.0699], ["N", 0.8333, 0.1667, 0.0699], ["Ga", 0.0, 0.5, 0.1122], ["Ga", 0.1667, 0.8333, 0.1122], ["Ga", 0.0, 0.0, 0.1122], ["Ga", 0.1667, 0.3333, 0.1122], ["Ga", 0.3333, 0.6667, 0.1122], ["Ga", 0.3333, 0.1667, 0.1122], ["Ga", 0.5, 0.5, 0.1122], ["Ga", 0.6667, 0.8333, 0.1122], ["Ga", 0.5, 0.0, 0.1122], ["Ga", 0.6667, 0.3333, 0.1122], ["Ga", 0.8333, 0.6667, 0.1122], ["Ga", 0.8333, 0.1667, 0.1122], ["N", 0.1667, 0.6667, 0.126], ["N", 0.3333, 1.0, 0.126], ["N", 0.1667, 0.1667, 0.126], ["N", 0.3333, 0.5, 0.126], ["N", 0.5, 0.8333, 0.126], ["N", 0.5, 0.3333, 0.126], ["N", 0.6667, 0.6667, 0.126], ["N", 0.8333, 1.0, 0.126], ["N", 0.6667, 0.1667, 0.126], ["N", 0.8333, 0.5, 0.126], ["N", 0.0, 0.8333, 0.126], ["N", 1.0, 0.3333, 0.126], ["Ga", 0.1667, 0.6667, 0.1682], ["Ga", 0.3333, 1.0, 0.1682], ["Ga", 0.1667, 0.1667, 0.1682], ["Ga", 0.3333, 0.5, 0.1682], ["Ga", 0.5, 0.8333, 0.1682], ["Ga", 0.5, 0.3333, 0.1682], ["Ga", 0.6667, 0.6667, 0.1682], ["Ga", 0.8333, 1.0, 0.1682], ["Ga", 0.6667, 0.1667, 0.1682], ["Ga", 0.8333, 0.5, 0.1682], ["Ga", 0.0, 0.8333, 0.1682], ["Ga", 1.0, 0.3333, 0.1682], ["N", 0.0, 0.5, 0.1821], ["N", 0.1667, 0.8333, 0.1821], ["N", 0.0, 0.0, 0.1821], ["N", 0.1667, 0.3333, 0.1821], ["N", 0.3333, 0.6667, 0.1821], ["N", 0.3333, 0.1667, 0.1821], ["N", 0.5, 0.5, 0.1821], ["N", 0.6667, 0.8333, 0.1821], ["N", 0.5, 0.0, 0.1821], ["N", 0.6667, 0.3333, 0.1821], ["N", 0.8333, 0.6667, 0.1821], ["N", 0.8333, 0.1667, 0.1821], ["Ga", 0.0, 0.5, 0.2243], ["Ga", 0.1667, 0.8333, 0.2243], ["Ga", 0.0, 0.0, 0.2243], ["Ga", 0.1667, 0.3333, 0.2243], ["Ga", 0.3333, 0.6667, 0.2243], ["Ga", 0.3333, 0.1667, 0.2243], ["Ga", 0.5, 0.5, 0.2243], ["Ga", 0.6667, 0.8333, 0.2243], ["Ga", 0.5, 0.0, 0.2243], ["Ga", 0.6667, 0.3333, 0.2243], ["Ga", 0.8333, 0.6667, 0.2243], ["Ga", 0.8333, 0.1667, 0.2243], ["N", 0.1667, 0.6667, 0.2381], ["N", 0.3333, 1.0, 0.2381], ["N", 0.1667, 0.1667, 0.2381], ["N", 0.3333, 0.5, 0.2381], ["N", 0.5, 0.8333, 0.2381], ["N", 0.5, 0.3333, 0.2381], ["N", 0.6667, 0.6667, 0.2381], ["N", 0.8333, 1.0, 0.2381], ["N", 0.6667, 0.1667, 0.2381], ["N", 0.8333, 0.5, 0.2381], ["N", 0.0, 0.8333, 0.2381], ["N", 1.0, 0.3333, 0.2381], ["H", 0.3333, 1.0, 0.2602], ["H", 0.1667, 0.1667, 0.2602], ["H", 0.3333, 0.5, 0.2602], ["H", 0.5, 0.8333, 0.2602], ["H", 0.6667, 0.6667, 0.2602], ["H", 0.6667, 0.1667, 0.2602], ["H", 0.8333, 0.5, 0.2602], ["H", 0.0, 0.8333, 0.2602], ["H", 1.0, 0.3333, 0.2602], ["O", 0.8288, 0.6542, 0.6464], ["O", 0.1523, 0.4807, 0.701], ["O", 0.9144, 0.7243, 0.8552], ["O", 0.8171, 0.8223, 0.6875], ["O", 0.8683, 0.1772, 0.962], ["O", 0.7149, 0.8522, 0.755], ["Hf", 0.8149, 0.9994, 0.6721], ["O", 0.6597, 0.3372, 0.9598], ["O", 0.8254, 0.7412, 0.8042], ["O", 0.508, 0.3499, 0.9145], ["Hf", 0.2988, 0.1832, 0.8753], ["O", 0.5176, 0.4907, 0.9622], ["Hf", 0.3608, 0.7398, 0.7857], ["O", 0.7319, 0.3975, 0.8584], ["O", 0.0865, 0.8662, 0.8065], ["Hf", 0.6493, 0.4689, 0.735], ["Hf", 0.462, 0.8, 0.6735], ["O", 0.4563, 0.9563, 0.6471], ["Hf", 0.1855, 0.5442, 0.9326], ["Hf", 0.7278, 0.9986, 0.8773], ["Hf", 0.7042, 0.515, 0.9339], ["O", 0.316, 0.3322, 0.6951], ["O", 0.5906, 0.4832, 0.8042], ["O", 0.3203, 0.6522, 0.6445], ["O", 0.6732, 0.2156, 0.9052], ["O", 0.9902, 0.4889, 0.6419], ["O", 0.1542, 0.3143, 0.6443], ["O", 0.9916, 0.6448, 0.6917], ["O", 0.9705, 0.4717, 0.7451], ["Hf", 0.4144, 0.49, 0.826], ["O", 0.1878, 0.1855, 0.9139], ["O", 0.0139, 0.8515, 0.9125], ["O", 0.3162, 0.1623, 0.6464], ["O", 0.346, 0.066, 0.9078], ["O", 0.0199, 0.5209, 0.8619], ["O", 0.3234, 0.31, 0.801], ["Sc", 0.5048, 0.6083, 0.8877], ["O", 0.6514, 0.2223, 0.8079], ["Hf", 0.7494, 0.5636, 0.8364], ["Hf", 0.059, 0.497, 0.8209], ["O", 0.0136, 0.0136, 0.9583], ["O", 0.4629, 0.1615, 0.6923], ["O", 0.3438, 0.1761, 0.9604], ["Hf", 0.838, 0.4707, 0.6695], ["O", 0.6391, 0.8188, 0.6471], ["Sc", 0.1517, 0.481, 0.659], ["O", 0.8653, 0.53, 0.9103], ["O", 0.6788, 0.8422, 0.9603], ["O", 0.354, 0.0627, 0.7892], ["Hf", 0.3714, 0.7972, 0.869], ["Hf", 0.7984, 0.322, 0.7795], ["O", 0.8516, 0.0164, 0.9116], ["Hf", 0.8693, 0.372, 0.8885], ["Sc", 0.8329, 0.8353, 0.9329], ["Hf", 0.6553, 0.9737, 0.7418], ["O", 0.6257, 0.3128, 0.7579], ["O", 0.367, 0.8417, 0.8225], ["Hf", 0.9979, 0.1843, 0.9342], ["O", 0.1421, 0.6576, 0.7935], ["Hf", 0.9568, 0.9257, 0.8291], ["O", 0.7975, 0.6255, 0.754], ["O", 0.4694, 0.6417, 0.694], ["Hf", 0.5256, 0.1747, 0.9327], ["Sc", 0.9878, 0.8166, 0.6726], ["O", 0.7935, 0.9172, 0.8502], ["Hf", 0.2745, 0.965, 0.8252], ["Sc", 0.4777, 0.2549, 0.7946], ["Sc", 0.6235, 0.1895, 0.8502], ["Sc", 0.515, 0.8369, 0.9427], ["Hf", 0.3282, 0.4862, 0.7246], ["O", 0.1507, 0.3321, 0.7464], ["O", 0.0218, 0.3558, 0.9121], ["O", 0.1553, 0.8543, 0.6456], ["O", 0.8609, 0.3397, 0.6933], ["O", 0.3086, 0.814, 0.6956], ["O", 0.3489, 0.6764, 0.9608], ["O", 0.5463, 0.9882, 0.8636], ["O", 0.8159, 0.1965, 0.8631], ["O", 0.2286, 0.6954, 0.905], ["O", 0.4242, 0.1587, 0.8451], ["Hf", 0.3205, 0.9894, 0.6747], ["O", 0.5992, 0.5877, 0.8531], ["O", 0.6644, 0.3408, 0.645], ["O", 0.6838, 0.6622, 0.9125], ["O", 0.9812, 0.1536, 0.6958], ["O", 0.0489, 0.5255, 0.9612], ["O", 0.823, 0.6753, 0.9605], ["O", 0.805, 0.1777, 0.7493], ["O", 0.2914, 0.6329, 0.7452], ["O", 0.5117, 0.494, 0.6451], ["O", 0.4835, 0.664, 0.7968], ["O", 0.3509, 0.3707, 0.8632], ["Sc", 0.1282, 0.2706, 0.7907], ["O", 0.3898, 0.638, 0.8564], ["Hf", 0.9817, 0.704, 0.7807], ["O", 0.4842, 0.9061, 0.7626], ["Hf", 0.1737, 0.9927, 0.9354], ["O", 0.8069, 0.1237, 0.644], ["O", 0.5042, 0.5127, 0.7453], ["O", 0.987, 0.0029, 0.6473], ["O", 0.177, 0.3383, 0.9601], ["O", 0.8759, 0.5108, 0.8033], ["Hf", 0.1561, 0.1711, 0.6748], ["Hf", 0.3543, 0.3574, 0.9385], ["Hf", 0.1328, 0.6555, 0.7231], ["O", 0.1463, 0.0425, 0.8513], ["O", 0.2137, 0.8388, 0.8631], ["O", 0.5142, 0.0128, 0.9579], ["O", 0.5417, 0.817, 0.9003], ["O", 0.6387, 0.9492, 0.6981], ["O", 0.1886, 0.869, 0.9619], ["Hf", 0.9738, 0.31, 0.7236], ["O", 0.152, 0.9985, 0.691], ["O", 0.9572, 0.3169, 0.7996], ["Sc", 0.6589, 0.6815, 0.778], ["O", 0.3444, 0.5066, 0.9165], ["Sc", 0.6491, 0.6528, 0.6706], ["Sc", 0.4925, 0.3207, 0.6687], ["Sc", 0.0377, 0.7149, 0.8854], ["O", 0.0048, 0.079, 0.8028], ["O", 0.1018, 0.7791, 0.7464], ["O", 0.219, 0.4674, 0.8142], ["O", 0.6684, 0.4858, 0.692]]}, "definitions": "The barrier for holes is the channel's valence edge less the insulator's, and that for electrons is the insulator's conduction edge less the channel's. By our own rule, the glass's valence edge passes over one filled level for every 20 anions, which in oxides usually puts it 0.2 to 0.7 eV under the highest, and with nitrogen can put it further. Its conduction edge passes over up to as many empty levels that are spread over fewer than ten atoms.", "run_times": ["r²SCAN and HSE06 on the channel's crystal (4 atoms): 11 s on 16 vCPUs (Intel Xeon).", "melt, quench and vibrations of the glass with PET-MAD, 6 runs (97 atoms): 1,925 to 2,149 s each on 4 vCPUs (AMD EPYC).", "r²SCAN relaxation of the glass in the DFT code, 6 runs (97 atoms): 108 to 354 s each on 16 vCPUs (AMD EPYC, Intel Xeon).", "levels of the glass in the DFT code, once with HSE06 and twice with dielectric-dependent PBE0, 6 runs (97 atoms): 325 to 1,279 s each on 16 vCPUs (AMD EPYC, Intel Xeon).", "melt and quench of the insulator on the channel with PET-MAD, 10 runs (291 atoms): 1,119 to 1,877 s each on 16 vCPUs (AMD EPYC).", "r²SCAN relaxation of the stack in the DFT code, 10 runs (381 atoms): 433 to 1,023 s each on 16 vCPUs (AMD EPYC, Intel Xeon)."]}